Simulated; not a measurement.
{"fragment": "TiI3", "formula": "TiI3", "face": "Al₃Ti(110)", "about": "Part of a network of reactions for the thermal atomic layer deposition of Al3Ti on itself. The slab was cut from the crystal at rev-vdW-DF2's lattice (a = 3.833, c = 8.610 Å), and is 8.1 Å thick, with its lowest 57% of atoms held and Al outermost. In rev-vdW-DF2 it had the lowest surface energy of 23 endings of 9 low-index faces that aren't polar, each in its smallest cell, at chemical potentials midway between those of the film's equilibria with its two neighbouring solids. In rev-vdW-DF2's tests of this slab with Cl, CO and an adatom, a finer k-mesh than the energies' moved an energy of adsorption by up to 0.03 eV (1.9%), a wider cell (where the site was the same) by 0.007 eV (0.5%), and more held layers by 0.07 eV (4.5%), where the percentages are of those energies' mean size.", "method": "Plane-wave PAW DFT. rev-vdW-DF2 made the structures and vibrations, from starts that learned potentials proposed, and r²SCAN+rVV10, optB88-vdW and RPBE are single points on those structures. optB88-vdW is close kin to rev-vdW-DF2, so their agreement shows little, and RPBE has no dispersion, so it binds large fragments too weakly. A star marks what is adsorbed. Each fragment is alone in its cell on a clean face, where a film that grows is crowded and rough. Energies are electronic, with no zero-point energy unless they say so. The slab is Al66Ti18, with its lowest 48 atoms held, in a cell of 1.40 nm² by 25 Å, with a dipole correction. Its k-mesh is 2×2 shifted for structures and 3×3 shifted for energies, which are extrapolated from a Gaussian smearing of 0.2 eV. Each energy had a search for lower electronic states. rev-vdW-DF2's also tested for a magnet, and the other methods have spin only where it found one. Free molecules and solids were relaxed in rev-vdW-DF2 too, in cells and meshes of their own, and each method has one cutoff for them and the slab. Atoms count as bonded within 1.22 times the sum of their covalent radii plus 0.1 Å, and hollows of different stacking aren't told apart. Wavenumbers are with the slab held still, so by the reduced mass the stretch of a bond to one of its atoms is too low, by up to about half where that atom is much the lighter.", "search": "The learned potential PET-MAD relaxed 112 starts, which were made by docking it at random sites. It then tried 64 changes to the lowest. Another learned potential relaxed 144 more starts. DFT relaxed 3 of the proposed structures.", "known_errors": ["Against 9 binding energies of H, O and small molecules on Ru, Rh and Ir, derived from measurements, the mean absolute error was 0.33 eV (29% of the mean size) in rev-vdW-DF2, 0.49 (43%) in r²SCAN+rVV10, 0.33 (29%) in optB88-vdW and 0.29 (25%) in RPBE. In rev-vdW-DF2, all of them were too strong. RPBE's error is mostly that of NH₃ and two alkanes, which it binds too weakly or not at all. In rev-vdW-DF2, 7 differences between them of over 0.2 eV (0.61 on average) were 25% off, and 100% had the right sign. So rev-vdW-DF2 missed our pass mark (0.2 eV and 25%, with differences under 50% off and 85% right in sign). Trends between faces are barely tested. No measured case had a halogen, a precursor or a large ligand, or was on Mo or a compound.", "In all 26 whole reactions that were checked against tabulated enthalpies (of metal halides, carbonyls and RuO₄), all four methods put the way from the gaseous precursor to the film too far uphill, by a mean 1.6 to 1.9 eV a molecule (47% to 57% of the mean size). Their spread doesn't show this error, and how it's shared among the steps is unknown.", "A random 75 early fragments were searched again, about three times as hard and from another seed. In rev-vdW-DF2 that found a state over 0.1 eV lower (3% of a mean formation energy) in 6 of them, by at most 0.8 eV. The larger ones among them had had about 50 to 65 starts on PET-MAD, where later ones have 112."], "adsorption_energy_eV": {"reaction": "TiI3(g) → TiI3*", "unpaired_electrons_in_the_gas": 1, "rev-vdW-DF2": -3.04, "r²SCAN+rVV10": -3.02, "optB88-vdW": -2.97, "RPBE": -1.77, "range": "1.27 eV, 47% of their mean size (0.07 eV without RPBE)", "signs": "agree"}, "formation_energy_eV": {"reaction": "Ti(solid) + 3 HI(g) → TiI3* + 1.5 H2(g)", "rev-vdW-DF2": -5.44, "r²SCAN+rVV10": -5.84, "optB88-vdW": -5.6, "RPBE": -4.37, "range": "1.47 eV, 28% of their mean size (0.40 eV without RPBE)", "signs": "agree"}, "desorption": {"about": "Whole, by detailed balance with an ideal gas, assuming that every collision sticks with no barrier, on 15 sites a nm². It may react sooner. The adsorbate's atoms vibrate harmonically on a rigid slab, with imaginary modes and those under 50 cm⁻¹ raised to that, which understates the entropy of what is loosely bound.", "°C": [200, 300, 400], "rev-vdW-DF2_zero_point_change_on_adsorbing_eV": 0.01, "free_energy_of_adsorption_at_10_Pa_eV": {"rev-vdW-DF2": [-1.63, -1.35, -1.07], "r²SCAN+rVV10": [-1.61, -1.32, -1.05], "optB88-vdW": [-1.55, -1.27, -1.0], "RPBE": [-0.36, -0.07, 0.2]}, "log10_rate_constant_per_s": {"rev-vdW-DF2": [-13.7, -8.3, -4.5], "r²SCAN+rVV10": [-13.5, -8.1, -4.3], "optB88-vdW": [-13.0, -7.7, -3.9], "RPBE": [-0.2, 2.9, 5.0], "range": [13.5, 11.2, 9.5], "range_without_RPBE": [0.7, 0.6, 0.6]}}, "in_rev-vdW-DF2": {"bonded": "Ti to 4 Al and 1 Ti; I to 1 Al (×2); I to 2 Al", "bonds_to_the_slab_Å": {"Ti1–Ti(s)": [2.64], "Ti1–Al(s)": [2.88, 2.88, 2.96, 2.96], "I2–Al(s)": [2.9], "I3–Al(s)": [2.9], "I4–Al(s)": [3.0, 3.03]}, "own_bonds_Å": {"Ti1–I2": 2.74, "Ti1–I3": 2.75, "Ti1–I4": 2.81}, "bader_charge_e": -0.75, "bader_charges_e": {"Ti1": 1.02, "I2": -0.58, "I3": -0.58, "I4": -0.6}, "work_function_eV": {"clean": 4.3, "with_it": 4.49}, "d_band_centre_of_the_bonded_atoms_when_clean_eV": 1.23, "moment_of_the_cell_μB": 0.54, "largest_move_of_a_slab_atom_Å": 0.08, "wavenumbers_cm-1": "12 24 32 44 51 66 73 81 91 192 204 221", "poses_and_their_eV_above_it_on_the_structures_mesh": [["Ti to 4 Al and 1 Ti; I to 1 Al (×2); I to 2 Al", 0.0], ["Ti to 4 Al and 1 Ti; I to 2 Al; I to 1 Al (×2)", 0.0], ["Ti to 5 Al; I to 1 Al (×2); I to 2 Al", 0.38]], "structure_Å": "Ti1 0.00 0.00 1.37; I2 -2.07 -1.21 2.71; I3 2.07 -1.21 2.71; I4 0.03 2.48 2.69; Ti(s) 0.00 0.07 -1.27; Al(s) -1.37 -2.16 0.06; Al(s) 1.41 2.24 0.04; Al(s) 1.38 -2.15 0.06; Al(s) -1.40 2.23 0.03"}, "run_times": ["a search for a fragment's poses with the learned potential PET-MAD (88 atoms): 271 s on 16 vCPUs (AMD EPYC).", "relaxations with a learned potential, and not DFT (88 atoms): 21 s on one shared H100.", "rev-vdW-DF2 relaxation of a slab, 4 runs (84 to 88 atoms): 22 to 243 s each on 16 vCPUs (AMD EPYC).", "rev-vdW-DF2 single point on a slab, with a search for lower electronic states, 3 runs (84 to 88 atoms): 16 to 286 s each on 16 vCPUs (AMD EPYC).", "r²SCAN+rVV10 single point on a slab, with a search for lower electronic states, 2 runs (84 to 88 atoms): 87 to 1,680 s each on 16 vCPUs (AMD EPYC, Intel Xeon).", "optB88-vdW single point on a slab, with a search for lower electronic states, 2 runs (84 to 88 atoms): 23 to 168 s each on 16 vCPUs (AMD EPYC).", "RPBE single point on a slab, with a search for lower electronic states, 2 runs (84 to 88 atoms): 21 to 236 s each on 16 vCPUs (AMD EPYC, Intel Xeon).", "rev-vdW-DF2 force constants of an adsorbate by finite differences in the DFT code (88 atoms): 403 s on 16 vCPUs (AMD EPYC)."]}